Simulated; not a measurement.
{"formula": "Nd3Sb5O12", "space_group": "I-43m", "property": "electronic permittivity and Born charges", "method": {"name": "HSE06 perturbation theory, with the ions held, on the structure from r²SCAN", "program": "our DFT code", "known_error": "In our tests of HSE06 on 19 crystals without moments, the electronic permittivity was typically 2% from the measured one, and at worst 35% too low, but no tested crystal had 4f in the core."}, "notes": ["The indices and the reflectance, at normal incidence, hold well below the gap and above the vibrations, and the polarisability is by Clausius and Mossotti's relation.", "Tensors have x along a and y in the plane of a and b, and a Born tensor is that of the atom at its site's listed position, with a row for each direction of the field. An element's sites are numbered in the structure's order.", "The structure's stability wasn't tested in HSE06.", "The values leave out spin–orbit coupling.", "The remaining notes are on the crystal's structure and ground state.", "Nd is calculated as trivalent, with its 4f electrons held in the core, so their moment and levels are left out. Its PAW file is pslibrary's, regenerated with an added f projector that was set by agreement with VASP.", "The gap in r²SCAN is usually too narrow, but the 4f levels that are left out, above all Pr's and Tb's, can really lie inside a wide gap, and make the real one narrower still.", "The ground state's values with spin–orbit coupling are our DFT code's without it, plus the changes that VASP finds in r²SCAN, since our DFT code can't add it with our PAW files that hold 4f electrons in the core."], "caution": "Some of these results are doubtful; see the notes after them.", "values": {"electronic_permittivity": 4.33, "refractive_index": 2.08, "principal_refractive_indices": [2.081, 2.081, 2.081], "birefringence": 0.0, "reflectance_below_the_gap": 0.123, "electronic_polarisability_Å3_per_formula_unit": 42.3, "electronic_permittivity_tensor": [[4.33, 0, 0], [0, 4.33, 0], [0, 0, 4.33]], "born_charges_e": [{"site": "Nd", "mean": 4.04, "tensor": [[4.78, 0, 0], [0, 3.67, 0.02], [0, -0.02, 3.67]]}, {"site": "Sb1", "mean": 3.63, "tensor": [[3.63, -0.65, -0.65], [-0.65, 3.63, -0.65], [-0.65, -0.65, 3.63]]}, {"site": "Sb2", "mean": 3.5, "tensor": [[2.32, 0, 0], [0, 4.09, -0.62], [0, -0.62, 4.09]]}, {"site": "O1", "mean": -2.49, "tensor": [[-2.58, -0.09, -0.55], [-0.09, -2.58, -0.55], [-0.41, -0.41, -2.32]]}, {"site": "O2", "mean": -2.49, "tensor": [[-2.81, -1.24, 0.04], [-1.24, -2.81, 0.04], [-0.63, -0.63, -1.86]]}]}, "structure": {"cell": {"a": 11.048}, "sites": [["Nd", "12d", 0.25, 0.5, 0], ["Sb", "8c", 0.2465, 0.2465, 0.2465], ["Sb", "12e", 0.2803, 0, 0], ["O", "24g", 0.0977, 0.0977, 0.391], ["O", "24g", 0.1383, 0.1383, 0.6658]], "relaxed_in": "r²SCAN", "starting_structure": "a calculated one from the Materials Project"}, "ground_state": {"method": "r²SCAN", "program": "our DFT code", "energy_above_hull_meV_per_atom": 0, "magnetic_order_without_4f_moments": "none"}, "notes_on_the_results": {"notes": ["The field's k-mesh was a little too coarse. So HSE06's response is corrected by two thirds of the change that r²SCAN shows from that mesh to a converged one, since HSE06's electronic permittivity changed by about that share in our tests. Uncorrected, the mean electronic permittivity is 4.29."]}, "run_times": {"this_property": ["Our DFT code, HSE06 single point (40 atoms, 2×2×2 k-mesh): 2.4 min on 16 vCPUs (AMD EPYC).", "Our DFT code, HSE06 DFPT permittivity and Born charges with their ground state (40 atoms, 2×2×2 k-mesh): 8.6 min on 32 vCPUs (AMD EPYC).", "Our DFT code, r²SCAN DFPT permittivity and Born charges with their ground state, 2 runs (40 atoms): 1.9 min (2×2×2 k-mesh) and 5.9 min (3×3×3 k-mesh, 4×4×4 k-mesh for the field's response in a reduced basis) on 16 vCPUs (AMD EPYC).", "Together these used 7.3 vCPU-hours."]}}